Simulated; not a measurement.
{"material": "amorphous Nb₀.₉Hf₀.₁O₂.₄₅ on Ge", "family": "amorphous insulators on silicon, germanium and other cubic channels", "design": {"channel": "Ge", "host": "Nb", "guest": "Hf", "share": 0.1, "nitrogen": 0}, "what": "one periodic stack of amorphous Nb₀.₉Hf₀.₁O₂.₄₅ and Ge(001), with two interfaces", "formula": "Hf4Nb32Ge88O104", "method": "A stack is periodic, with two abrupt interfaces on Ge(001), and has no native oxide, interlayer, hydrogen or fixed charge. The insulator has just enough extra anions to take the electrons of the faces' cut bonds. The insulator was melted and quenched between the faces by the learned potential PET-MAD, with every mass set to 25 u, under restraints that keep the channel whole, its back bonds free of anions, the anions apart and the film unpolarised. Then r²SCAN relaxed it for up to about eight steps at one k-point, with the channel's inner planes held, and lined up the two sides by the potentials at their atoms. The insulator's edges are medians over 6 cells of the glass alone, which PET-MAD quenched and r²SCAN relaxed. They are from PBE0 with 1/ε∞ of exact exchange, in one snapshot of PET-MAD's zero-point and 300 K vibrations. The channel's edges are HSE06's at r²SCAN's lattice, with the valence edge raised as spin–orbit coupling raises r²SCAN's. The code is our DFT code, but for the channel's lattice and spin–orbit shift and the glass's ε∞, which are VASP's.", "check_against_measurements": {"summary": "This method failed its check, against internal photoemission from one group on 12 channels and photoemission from seven groups on silicon. Between channels, a change in the insulator's conduction edge over the channel's valence edge was 0.68 eV off (root mean square), where 0.5 was allowed and predicting no change gives 0.70. A change of insulator was 0.69 eV off for electrons, against 0.64, and 0.87 for holes, against 0.92. Without silica, both were about twice as far off as predicting no change. Against internal photoemission, the conduction edges of insulators other than silica lay 0.5 eV too low on silicon, on average, and 0.5 eV too high on germanium. Barriers for holes were 0.7 eV too high on average, and Al₂O₃'s and HfO₂'s on silicon 0.9 to 2.3 eV too high. Nine of the alloy channels weren't compared, SiGe among them. The channel's gap, which the barrier for electrons subtracts, is unchecked, as are the density, the permittivity and the bonds.", "properties": {}}, "caveats": ["The potential feels no long-range field, and it sets where the ions near the interface end up, and so the interface's dipole. Melting eight pairs again in r²SCAN moved their mean barriers by up to 0.7 eV, and the standard errors leave that out.", "A stack has a gap if r²SCAN gives it over 0.3 eV at its one k-point. The others are averaged in, and the mean is unsound if they are the majority.", "By our own rule, a cell is partly crystallised if its cations' strongest Bragg peak is over half a perfect crystal's. Glassy ones have 0.15 to 0.4 of it, and some lie between.", "The hybrid's gaps of these glasses can miss those of real films by about 2 eV either way. Silica's is 9.9 eV against a measured 8.9 (Afanas'ev and Stesmans, 2000)."], "this_stack": {"electron_barrier_ev": 1.317, "hole_barrier_ev": 3.418, "r2scan_gap_at_one_k_point_ev": 0.836}, "mean_of_all_stacks": {"electron_barrier_ev": 1.353, "hole_barrier_ev": 3.382, "percent_with_a_gap": 100.0}, "partly_crystallised": false, "strongest_bragg_peak_of_the_cations": 0.215, "mean_atom_of_the_channel_faces": {"bonds_to_insulator_anions": 2.0, "bonds_to_insulator_cations": 0.0, "bonds_along_the_face": 0.0, "share_with_under_four_bonds": 0.0}, "largest_force_left_ev_angstrom": 0.108, "quench_ps": 13.8, "structure_from_learned_potential": {"lattice_angstrom": [[11.361, 0.0, 0.0], [0.0, 11.361, 0.0], [0.0, 0.0, 37.995]], "sites_fractional": [["Ge", 0.9692, 0.999, 0.3791], ["Ge", 0.2505, 0.28, 0.3739], ["Ge", 0.0209, 0.5163, 0.3806], ["Ge", 0.2278, 0.7274, 0.3755], ["Ge", 0.537, 0.035, 0.3762], ["Ge", 0.7495, 0.2298, 0.3687], ["Ge", 0.4697, 0.4705, 0.3736], ["Ge", 0.7699, 0.7862, 0.3736], ["Ge", 0.119, 0.387, 0.3354], ["Ge", 0.3738, 0.1296, 0.3416], ["Ge", 0.1196, 0.8821, 0.3425], ["Ge", 0.3711, 0.6238, 0.3373], ["Ge", 0.6252, 0.3737, 0.3378], ["Ge", 0.8752, 0.1157, 0.3317], ["Ge", 0.6266, 0.8858, 0.3361], ["Ge", 0.8775, 0.6277, 0.342], ["Ge", 0.0011, 0.2516, 0.2993], ["Ge", 0.2503, 0.0006, 0.3028], ["Ge", 0.0004, 0.7519, 0.3019], ["Ge", 0.2502, 0.5026, 0.2983], ["Ge", 0.4981, 0.2493, 0.3005], ["Ge", 0.7479, 0.997, 0.2962], ["Ge", 0.5003, 0.7514, 0.3011], ["Ge", 0.7522, 0.5038, 0.3019], ["Ge", 0.125, 0.125, 0.2616], ["Ge", 0.375, 0.375, 0.2616], ["Ge", 0.125, 0.625, 0.2616], ["Ge", 0.375, 0.875, 0.2616], ["Ge", 0.625, 0.125, 0.2616], ["Ge", 0.875, 0.375, 0.2616], ["Ge", 0.625, 0.625, 0.2616], ["Ge", 0.875, 0.875, 0.2616], ["Ge", 0.0, 0.0, 0.2243], ["Ge", 0.25, 0.25, 0.2243], ["Ge", 0.0, 0.5, 0.2243], ["Ge", 0.25, 0.75, 0.2243], ["Ge", 0.5, 0.0, 0.2243], ["Ge", 0.75, 0.25, 0.2243], ["Ge", 0.5, 0.5, 0.2243], ["Ge", 0.75, 0.75, 0.2243], ["Ge", 0.125, 0.375, 0.1869], ["Ge", 0.375, 0.125, 0.1869], ["Ge", 0.125, 0.875, 0.1869], ["Ge", 0.375, 0.625, 0.1869], ["Ge", 0.625, 0.375, 0.1869], ["Ge", 0.875, 0.125, 0.1869], ["Ge", 0.625, 0.875, 0.1869], ["Ge", 0.875, 0.625, 0.1869], ["Ge", 0.0, 0.25, 0.1495], ["Ge", 0.25, 0.0, 0.1495], ["Ge", 0.0, 0.75, 0.1495], ["Ge", 0.25, 0.5, 0.1495], ["Ge", 0.5, 0.25, 0.1495], ["Ge", 0.75, 0.0, 0.1495], ["Ge", 0.5, 0.75, 0.1495], ["Ge", 0.75, 0.5, 0.1495], ["Ge", 0.125, 0.125, 0.1121], ["Ge", 0.375, 0.375, 0.1121], ["Ge", 0.125, 0.625, 0.1121], ["Ge", 0.375, 0.875, 0.1121], ["Ge", 0.625, 0.125, 0.1121], ["Ge", 0.875, 0.375, 0.1121], ["Ge", 0.625, 0.625, 0.1121], ["Ge", 0.875, 0.875, 0.1121], ["Ge", 0.0008, 0.001, 0.0738], ["Ge", 0.2488, 0.2508, 0.073], ["Ge", 0.9955, 0.5006, 0.0744], ["Ge", 0.2464, 0.753, 0.074], ["Ge", 0.5024, 0.9971, 0.0756], ["Ge", 0.7471, 0.2613, 0.0747], ["Ge", 0.4978, 0.5021, 0.074], ["Ge", 0.7545, 0.7457, 0.0725], ["Ge", 0.1173, 0.3779, 0.0368], ["Ge", 0.3771, 0.118, 0.0382], ["Ge", 0.126, 0.8788, 0.0346], ["Ge", 0.3734, 0.628, 0.0377], ["Ge", 0.6277, 0.39, 0.035], ["Ge", 0.8749, 0.1355, 0.0406], ["Ge", 0.63, 0.8772, 0.0379], ["Ge", 0.8787, 0.6204, 0.0328], ["Ge", 0.0106, 0.2332, 0.999], ["Ge", 0.2774, 0.9792, 0.9973], ["Ge", 0.0194, 0.7371, 0.9966], ["Ge", 0.224, 0.5242, 0.0023], ["Ge", 0.5293, 0.2246, 0.0064], ["Ge", 0.7407, 0.0263, 0.0043], ["Ge", 0.4892, 0.7665, 0.0028], ["Ge", 0.759, 0.4968, 0.9889], ["O", 0.9746, 0.6825, 0.6856], ["O", 0.13, 0.1338, 0.9896], ["Nb", 0.716, 0.8605, 0.7083], ["Nb", 0.0153, 0.539, 0.7062], ["Nb", 0.9939, 0.2515, 0.4296], ["O", 0.9848, 0.2327, 0.9511], ["O", 0.1925, 0.7889, 0.7547], ["O", 0.1462, 0.2593, 0.409], ["O", 0.3731, 0.4649, 0.8466], ["O", 0.8623, 0.2922, 0.535], ["O", 0.3999, 0.6265, 0.6324], ["O", 0.1737, 0.5204, 0.6255], ["O", 0.1852, 0.5677, 0.6959], ["O", 0.7848, 0.5598, 0.4168], ["O", 0.0704, 0.892, 0.7041], ["O", 0.0411, 0.2644, 0.4789], ["O", 0.8711, 0.8868, 0.3935], ["O", 0.9958, 0.4989, 0.943], ["O", 0.1957, 0.8865, 0.8283], ["O", 0.3882, 0.871, 0.9852], ["O", 0.7484, 0.7325, 0.7339], ["O", 0.6888, 0.8689, 0.9408], ["O", 0.8394, 0.1447, 0.9028], ["O", 0.9933, 0.4473, 0.4227], ["O", 0.9878, 0.7919, 0.8512], ["Nb", 0.144, 0.1128, 0.6458], ["Hf", 0.2833, 0.3002, 0.8612], ["O", 0.3615, 0.3745, 0.3917], ["O", 0.8451, 0.0054, 0.9714], ["O", 0.5747, 0.5445, 0.6871], ["Nb", 0.3395, 0.7415, 0.7447], ["O", 0.0749, 0.2603, 0.6301], ["O", 0.6311, 0.1841, 0.783], ["O", 0.6669, 0.66, 0.628], ["O", 0.6289, 0.7714, 0.8728], ["O", 0.4592, 0.2793, 0.9685], ["O", 0.758, 0.5772, 0.9467], ["O", 0.9527, 0.7763, 0.957], ["Nb", 0.155, 0.0402, 0.8185], ["O", 0.878, 0.2761, 0.3916], ["O", 0.3752, 0.6943, 0.6955], ["Nb", 0.6337, 0.6211, 0.4377], ["Hf", 0.7964, 0.7694, 0.8483], ["O", 0.3672, 0.733, 0.8542], ["Nb", 0.1549, 0.5085, 0.922], ["O", 0.8604, 0.403, 0.8971], ["O", 0.2211, 0.8521, 0.8971], ["O", 0.8645, 0.5276, 0.7307], ["Nb", 0.4158, 0.5931, 0.8753], ["O", 0.2089, 0.3604, 0.8133], ["Nb", 0.1413, 0.7602, 0.8602], ["O", 0.5285, 0.5249, 0.414], ["O", 0.7798, 0.443, 0.7927], ["Nb", 0.8957, 0.5811, 0.9106], ["O", 0.3053, 0.7783, 0.4128], ["Nb", 0.8433, 0.4164, 0.837], ["O", 0.5932, 0.5621, 0.7623], ["Nb", 0.5356, 0.6612, 0.6616], ["O", 0.6349, 0.1274, 0.9868], ["O", 0.239, 0.4473, 0.962], ["O", 0.9845, 0.0868, 0.4185], ["Nb", 0.3726, 0.9226, 0.9087], ["O", 0.4476, 0.7689, 0.78], ["O", 0.1947, 0.0927, 0.6943], ["O", 0.5876, 0.8158, 0.6816], ["Nb", 0.8156, 0.2812, 0.927], ["O", 0.8277, 0.9366, 0.8738], ["O", 0.3463, 0.9083, 0.7247], ["O", 0.1966, 0.1808, 0.9007], ["O", 0.0204, 0.9958, 0.9202], ["O", 0.6788, 0.9787, 0.7409], ["Hf", 0.5077, 0.8254, 0.83], ["O", 0.0844, 0.4998, 0.7538], ["Nb", 0.1168, 0.1103, 0.9362], ["Nb", 0.4838, 0.2395, 0.9206], ["O", 0.6827, 0.859, 0.8151], ["O", 0.5254, 0.727, 0.4605], ["O", 0.4685, 0.8028, 0.9213], ["Nb", 0.8458, 0.0853, 0.8486], ["O", 0.5066, 0.9817, 0.8011], ["O", 0.7909, 0.6634, 0.5608], ["Nb", 0.4204, 0.8468, 0.443], ["O", 0.3734, 0.3471, 0.9073], ["O", 0.4891, 0.9706, 0.4158], ["O", 0.3518, 0.9082, 0.4783], ["O", 0.918, 0.77, 0.6194], ["Nb", 0.582, 0.2581, 0.8275], ["O", 0.8327, 0.3198, 0.4554], ["Nb", 0.6333, 0.7249, 0.9245], ["O", 0.2642, 0.1436, 0.8338], ["O", 0.2649, 0.0908, 0.6204], ["O", 0.845, 0.8937, 0.6795], ["O", 0.6754, 0.1154, 0.8437], ["O", 0.8194, 0.6781, 0.8001], ["O", 0.04, 0.9833, 0.6389], ["O", 0.2822, 0.6046, 0.9063], ["O", 0.2493, 0.0049, 0.9511], ["O", 0.5328, 0.618, 0.8295], ["Nb", 0.8462, 0.4763, 0.457], ["O", 0.1696, 0.6326, 0.8289], ["Hf", 0.8647, 0.9037, 0.929], ["O", 0.4926, 0.3635, 0.7962], ["O", 0.1536, 0.4024, 0.8868], ["O", 0.5456, 0.5806, 0.9046], ["Nb", 0.1405, 0.4978, 0.7997], ["O", 0.6732, 0.7547, 0.4089], ["O", 0.325, 0.5699, 0.7716], ["O", 0.8116, 0.3556, 0.975], ["Nb", 0.2527, 0.64, 0.6571], ["O", 0.432, 0.9445, 0.8652], ["O", 0.14, 0.6434, 0.9831], ["Nb", 0.8153, 0.6456, 0.6046], ["O", 0.7025, 0.5443, 0.4771], ["O", 0.1298, 0.6219, 0.3938], ["O", 0.0536, 0.6379, 0.8966], ["Nb", 0.4695, 0.5255, 0.7936], ["Nb", 0.9896, 0.354, 0.5211], ["O", 0.9064, 0.5012, 0.6103], ["O", 0.0047, 0.4331, 0.671], ["O", 0.0697, 0.3887, 0.566], ["Nb", 0.9953, 0.8345, 0.6599], ["Nb", 0.6579, 0.022, 0.7898], ["O", 0.9483, 0.4967, 0.4974], ["O", 0.0216, 0.0731, 0.8434], ["O", 0.8321, 0.5777, 0.8623], ["O", 0.9967, 0.4662, 0.8224], ["O", 0.6481, 0.1346, 0.3916], ["O", 0.5684, 0.6854, 0.9715], ["O", 0.6492, 0.2804, 0.9208], ["O", 0.8322, 0.028, 0.8032], ["O", 0.1447, 0.0449, 0.7685], ["Nb", 0.0505, 0.4194, 0.616], ["O", 0.877, 0.2574, 0.8394], ["O", 0.4619, 0.2284, 0.8604], ["O", 0.8175, 0.736, 0.9051], ["Nb", 0.7613, 0.5864, 0.7649], ["Nb", 0.1927, 0.9631, 0.7272], ["O", 0.4442, 0.0815, 0.9218], ["O", 0.1617, 0.7683, 0.6477], ["O", 0.6716, 0.3694, 0.8487]]}, "structure_after_r2scan": {"lattice_angstrom": [[11.361, 0.0, 0.0], [0.0, 11.361, 0.0], [0.0, 0.0, 37.995]], "sites_fractional": [["Ge", 0.9665, 0.9922, 0.3764], ["Ge", 0.2539, 0.2787, 0.372], ["Ge", 0.0231, 0.5154, 0.3792], ["Ge", 0.2303, 0.7249, 0.3746], ["Ge", 0.5383, 0.0322, 0.3751], ["Ge", 0.7483, 0.2278, 0.3667], ["Ge", 0.4715, 0.4696, 0.3719], ["Ge", 0.7674, 0.7816, 0.3714], ["Ge", 0.1205, 0.3853, 0.3349], ["Ge", 0.3754, 0.1271, 0.3412], ["Ge", 0.1221, 0.8795, 0.3421], ["Ge", 0.3718, 0.6228, 0.3366], ["Ge", 0.6253, 0.3736, 0.3369], ["Ge", 0.8749, 0.1147, 0.3305], ["Ge", 0.6269, 0.8846, 0.3349], ["Ge", 0.8774, 0.6246, 0.3417], ["Ge", 0.0013, 0.2512, 0.2985], ["Ge", 0.2505, 1.0, 0.302], ["Ge", 0.0004, 0.7506, 0.3016], ["Ge", 0.2502, 0.5019, 0.2976], ["Ge", 0.498, 0.2483, 0.2999], ["Ge", 0.7476, 0.9966, 0.2952], ["Ge", 0.4999, 0.7509, 0.2999], ["Ge", 0.7523, 0.5032, 0.3009], ["Ge", 0.125, 0.125, 0.2616], ["Ge", 0.375, 0.375, 0.2616], ["Ge", 0.125, 0.625, 0.2616], ["Ge", 0.375, 0.875, 0.2616], ["Ge", 0.625, 0.125, 0.2616], ["Ge", 0.875, 0.375, 0.2616], ["Ge", 0.625, 0.625, 0.2616], ["Ge", 0.875, 0.875, 0.2616], ["Ge", 0.0, 0.0, 0.2243], ["Ge", 0.25, 0.25, 0.2243], ["Ge", 0.0, 0.5, 0.2243], ["Ge", 0.25, 0.75, 0.2243], ["Ge", 0.5, 0.0, 0.2243], ["Ge", 0.75, 0.25, 0.2243], ["Ge", 0.5, 0.5, 0.2243], ["Ge", 0.75, 0.75, 0.2243], ["Ge", 0.125, 0.375, 0.1869], ["Ge", 0.375, 0.125, 0.1869], ["Ge", 0.125, 0.875, 0.1869], ["Ge", 0.375, 0.625, 0.1869], ["Ge", 0.625, 0.375, 0.1869], ["Ge", 0.875, 0.125, 0.1869], ["Ge", 0.625, 0.875, 0.1869], ["Ge", 0.875, 0.625, 0.1869], ["Ge", 0.0, 0.25, 0.1495], ["Ge", 0.25, 0.0, 0.1495], ["Ge", 0.0, 0.75, 0.1495], ["Ge", 0.25, 0.5, 0.1495], ["Ge", 0.5, 0.25, 0.1495], ["Ge", 0.75, 0.0, 0.1495], ["Ge", 0.5, 0.75, 0.1495], ["Ge", 0.75, 0.5, 0.1495], ["Ge", 0.125, 0.125, 0.1121], ["Ge", 0.375, 0.375, 0.1121], ["Ge", 0.125, 0.625, 0.1121], ["Ge", 0.375, 0.875, 0.1121], ["Ge", 0.625, 0.125, 0.1121], ["Ge", 0.875, 0.375, 0.1121], ["Ge", 0.625, 0.625, 0.1121], ["Ge", 0.875, 0.875, 0.1121], ["Ge", 0.0013, 0.0008, 0.0742], ["Ge", 0.2479, 0.2495, 0.0732], ["Ge", 0.9971, 0.4979, 0.0743], ["Ge", 0.2471, 0.7513, 0.0746], ["Ge", 0.5032, 0.9958, 0.0753], ["Ge", 0.7488, 0.2591, 0.0746], ["Ge", 0.4984, 0.5009, 0.0744], ["Ge", 0.754, 0.7445, 0.073], ["Ge", 0.1177, 0.3749, 0.0357], ["Ge", 0.3729, 0.1147, 0.0382], ["Ge", 0.126, 0.8764, 0.0354], ["Ge", 0.3725, 0.6252, 0.038], ["Ge", 0.6243, 0.3846, 0.035], ["Ge", 0.8745, 0.1315, 0.0396], ["Ge", 0.6308, 0.8743, 0.0372], ["Ge", 0.8761, 0.6152, 0.0333], ["Ge", 0.0119, 0.2273, 0.9987], ["Ge", 0.2783, 0.9714, 0.9982], ["Ge", 0.0178, 0.7334, 0.9994], ["Ge", 0.2228, 0.525, 0.0022], ["Ge", 0.5217, 0.2227, 0.0069], ["Ge", 0.7365, 0.0261, 0.0033], ["Ge", 0.4894, 0.7607, 0.0036], ["Ge", 0.7618, 0.4814, 0.9907], ["O", 0.9775, 0.6418, 0.6851], ["O", 0.1311, 0.1273, 0.9896], ["Nb", 0.7177, 0.8266, 0.7076], ["Nb", 0.0111, 0.4993, 0.7066], ["Nb", 0.9956, 0.2457, 0.4267], ["O", 0.986, 0.2203, 0.9507], ["O", 0.1872, 0.7554, 0.7526], ["O", 0.149, 0.2549, 0.4067], ["O", 0.3652, 0.4504, 0.8432], ["O", 0.8622, 0.2689, 0.5313], ["O", 0.4019, 0.5805, 0.6353], ["O", 0.1702, 0.4827, 0.6253], ["O", 0.1849, 0.5213, 0.6959], ["O", 0.8017, 0.5792, 0.4199], ["O", 0.0567, 0.8594, 0.7045], ["O", 0.0429, 0.2502, 0.476], ["O", 0.8685, 0.8814, 0.3915], ["O", 0.9938, 0.4812, 0.9435], ["O", 0.1979, 0.8624, 0.8283], ["O", 0.3887, 0.8649, 0.9859], ["O", 0.7601, 0.7041, 0.7339], ["O", 0.6881, 0.854, 0.9417], ["O", 0.8417, 0.1317, 0.9012], ["O", 0.9956, 0.4439, 0.421], ["O", 0.9925, 0.7726, 0.8522], ["Nb", 0.1483, 0.0697, 0.6438], ["Hf", 0.2805, 0.2804, 0.8606], ["O", 0.3633, 0.3743, 0.3899], ["O", 0.8278, 0.0166, 0.9664], ["O", 0.5747, 0.5012, 0.6899], ["Nb", 0.3402, 0.7151, 0.7442], ["O", 0.0823, 0.2196, 0.6289], ["O", 0.63, 0.1591, 0.7826], ["O", 0.6696, 0.614, 0.6307], ["O", 0.632, 0.7534, 0.8731], ["O", 0.4536, 0.275, 0.968], ["O", 0.7564, 0.5609, 0.9481], ["O", 0.9489, 0.7841, 0.9613], ["Nb", 0.1569, 0.014, 0.8183], ["O", 0.8774, 0.2737, 0.39], ["O", 0.3747, 0.6526, 0.6977], ["Nb", 0.6394, 0.6171, 0.4366], ["Hf", 0.8007, 0.7503, 0.849], ["O", 0.371, 0.7172, 0.8538], ["Nb", 0.1495, 0.4964, 0.9217], ["O", 0.8599, 0.3832, 0.8977], ["O", 0.2252, 0.8463, 0.8962], ["O", 0.8621, 0.493, 0.731], ["Nb", 0.4097, 0.5743, 0.8745], ["O", 0.2023, 0.3348, 0.8135], ["Nb", 0.1458, 0.7369, 0.8627], ["O", 0.5391, 0.5194, 0.4118], ["O", 0.7825, 0.4165, 0.7936], ["Nb", 0.8883, 0.5625, 0.9117], ["O", 0.314, 0.7705, 0.4115], ["Nb", 0.8519, 0.3974, 0.8378], ["O", 0.5956, 0.5431, 0.764], ["Nb", 0.5386, 0.6168, 0.6636], ["O", 0.625, 0.1237, 0.9878], ["O", 0.2455, 0.4543, 0.9608], ["O", 0.9862, 0.0817, 0.4153], ["Nb", 0.3753, 0.9162, 0.9075], ["O", 0.4481, 0.7336, 0.7806], ["O", 0.1931, 0.0462, 0.6922], ["O", 0.5855, 0.7717, 0.6844], ["Nb", 0.8166, 0.2617, 0.9281], ["O", 0.8288, 0.9195, 0.874], ["O", 0.3439, 0.8753, 0.7252], ["O", 0.1988, 0.1686, 0.9007], ["O", 0.0207, 0.9848, 0.9208], ["O", 0.685, 0.9494, 0.7393], ["Hf", 0.5126, 0.8051, 0.8298], ["O", 0.0829, 0.4746, 0.7554], ["Nb", 0.1183, 0.0983, 0.9366], ["Nb", 0.4828, 0.2347, 0.9209], ["O", 0.6882, 0.8394, 0.8152], ["O", 0.5356, 0.7235, 0.4602], ["O", 0.4702, 0.7973, 0.9215], ["Nb", 0.8477, 0.0673, 0.8482], ["O", 0.5101, 0.953, 0.7982], ["O", 0.7865, 0.6172, 0.5621], ["Nb", 0.428, 0.8411, 0.4416], ["O", 0.3783, 0.3459, 0.9048], ["O", 0.491, 0.9691, 0.415], ["O", 0.3555, 0.9006, 0.4764], ["O", 0.9222, 0.7229, 0.6192], ["Nb", 0.5856, 0.2365, 0.8279], ["O", 0.8377, 0.3168, 0.4535], ["Nb", 0.63, 0.7138, 0.9253], ["O", 0.2629, 0.1203, 0.8341], ["O", 0.2705, 0.0452, 0.6191], ["O", 0.8407, 0.8522, 0.6759], ["O", 0.6767, 0.0955, 0.844], ["O", 0.8173, 0.6522, 0.8013], ["O", 0.0446, 0.9394, 0.6369], ["O", 0.2598, 0.6041, 0.8993], ["O", 0.2498, 0.996, 0.9519], ["O", 0.5338, 0.5944, 0.8319], ["Nb", 0.8536, 0.4728, 0.4573], ["O", 0.1673, 0.6161, 0.8287], ["Hf", 0.8632, 0.8961, 0.9296], ["O", 0.4996, 0.3467, 0.7963], ["O", 0.1526, 0.3875, 0.8873], ["O", 0.5317, 0.5699, 0.9062], ["Nb", 0.1504, 0.4789, 0.7992], ["O", 0.6635, 0.7483, 0.4045], ["O", 0.3176, 0.5403, 0.7738], ["O", 0.8141, 0.3413, 0.9758], ["Nb", 0.2516, 0.5958, 0.6581], ["O", 0.4383, 0.9293, 0.864], ["O", 0.1344, 0.6405, 0.9834], ["Nb", 0.8152, 0.6003, 0.6057], ["O", 0.7032, 0.525, 0.4749], ["O", 0.1285, 0.6228, 0.3927], ["O", 0.0442, 0.6242, 0.8985], ["Nb", 0.4681, 0.5059, 0.7951], ["Nb", 0.991, 0.3319, 0.5191], ["O", 0.9033, 0.455, 0.6104], ["O", 0.0033, 0.3921, 0.6715], ["O", 0.0673, 0.3528, 0.5656], ["Nb", 0.9955, 0.7954, 0.6591], ["Nb", 0.6617, 0.9987, 0.7877], ["O", 0.9536, 0.4813, 0.4983], ["O", 0.022, 0.0465, 0.8424], ["O", 0.8276, 0.5592, 0.8636], ["O", 0.9995, 0.4504, 0.8236], ["O", 0.6481, 0.1336, 0.3899], ["O", 0.5639, 0.6754, 0.9718], ["O", 0.6494, 0.2646, 0.9217], ["O", 0.8328, 0.012, 0.8023], ["O", 0.1448, 0.0131, 0.7677], ["Nb", 0.0501, 0.3778, 0.6156], ["O", 0.8838, 0.2376, 0.8399], ["O", 0.4595, 0.2162, 0.8591], ["O", 0.8197, 0.7209, 0.9066], ["Nb", 0.7626, 0.5584, 0.7661], ["Nb", 0.1841, 0.9244, 0.7275], ["O", 0.4418, 0.0766, 0.9203], ["O", 0.1651, 0.729, 0.6503], ["O", 0.6762, 0.345, 0.8493]]}, "definitions": "The barrier for holes is the channel's valence edge less the insulator's, and that for electrons is the insulator's conduction edge less the channel's. By our own rule, the glass's valence edge passes over one filled level for every 20 anions, which in oxides usually puts it 0.2 to 0.7 eV under the highest, and with nitrogen can put it further. Its conduction edge passes over up to as many empty levels that are spread over fewer than ten atoms.", "run_times": ["r²SCAN and HSE06 on the channel's crystal in our DFT code (8 atoms): 44 s on 16 vCPUs (Intel Xeon).", "melt, quench and vibrations of the glass with PET-MAD, 6 runs (100 atoms): 1,700 to 2,120 s each on 4 vCPUs (AMD EPYC).", "r²SCAN relaxation of the glass in our DFT code, 6 runs (100 atoms): 446 to 1,122 s each on 16 vCPUs (AMD EPYC, Intel Xeon).", "levels of the glass in our DFT code, once with HSE06 and twice with dielectric-dependent PBE0, 6 runs (100 atoms): 338 to 763 s each on 16 vCPUs (AMD EPYC, Intel Xeon).", "melt and quench of the insulator on the channel with PET-MAD, 10 runs (228 atoms): 1,002 to 1,416 s each on 16 vCPUs (AMD EPYC).", "r²SCAN relaxation of the stack in our DFT code, 10 runs (228 atoms): 453 to 1,365 s each on 16 vCPUs (AMD EPYC, Intel Xeon)."]}